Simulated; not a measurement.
{"film": "amorphous Si₄O₅N₂", "gas": "O₂", "method": "Plane-wave PAW DFT in VASP 6.6.1, at Γ, in fixed periodic cells with one neutral molecule or atom of the gas. The learned potential PET-MAD-S 1.6, with D3, proposed the sites and paths, and chose the optimiser's steps. It knows no spin, so it was shown N₂ in place of O₂. The search can therefore miss places where O₂ takes an electron from the film or reacts with it. Any structure here was then relaxed on r²SCAN+rVV10's own forces, with a cutoff of 400 eV and VASP's standard PAW datasets for most non-metals. Those settings also gave the vibrations, and leave multiple bonds such as N₂'s about 1% too long. Energies are single points at those structures, with more accurate datasets and a cutoff of 600 eV, in r²SCAN+rVV10, rev-vdW-DF2, PBE0-D3(BJ) and r²SCAN. The last lacks long-range dispersion, and any of them may prefer another site or path than the first's. O₂ is held in its triplet. Energies have no zero-point or thermal term, unless they say so.", "cells": "The film is modelled by 6 periodic cells, with no surface, which were chosen from 32 for a low energy, a wide gap and few dangling bonds. First learned NEP potentials quenched them from the melt at a median of about 4 K/ps and a chosen density, with springs against gas molecules, and the learned PET-MAD-S 1.6 annealed those. r²SCAN, in an earlier build of our DFT code, then aged each by keeping whichever of over 100 local disturbances lowered it, and r²SCAN+rVV10 relaxed it to zero stress. This case tried 5 of them, with their atoms relaxed again in VASP.", "check_against_measurements": "This case has no verdict of its own. r²SCAN+rVV10's medians, with zero-point energy, were compared with measurements by marks that were set beforehand. Plain, melt-quenched amorphous SiO₂ passes, against silica glass. For He, Ne, H₂, O₂, Ar and N₂ the barriers to diffusion are off by 0.11 eV (14%) on average, and the permeabilities, at 200 to 1,000 °C, by a factor of 5. With Kr too, the permeabilities' activation energies are off by 0.16 eV (19%). Ar's barriers are too high, and O₂'s and N₂'s too low. SiO₂ of ordinary density that was built by bond switching is too open: its permeabilities are about 30 times too high, and their activation energies just miss their mark of 25%. A looser set of four barriers to diffusion, whose real films may differ from these cells, is off by 44%, and misses its mark of 35%. He's in amorphous ZrSiO₄ is within 1%, and water's is too low by under 10% in SiO₂ and by about a quarter in porous SiCOH, but H₂'s in hydrogenated carbon is six times too high. Against membranes that probably have pores or defects, with no mark, the activation energies of He and H₂ in SiC:H are six to eight times too high, and in the most methylated SiCOH, He's is about 20% too high and CO₂'s a third of the measured one. So a deposited film may pass a gas far more easily than these cells do.", "known_errors": "These are of the barrier to permeation in r²SCAN+rVV10, with percentages of the values' mean size. A case's cells scatter by 0.42 eV (37%) on average, as a standard deviation, so a median of five is itself rough. In cells of 22 films, nearly all of light elements, eight k-points or single points in a second code (our DFT code) each moved it by under 0.01 eV (under 1%) on average. Relaxing at the final settings moved it by 0.02 eV (1%), mostly through one cell that fell by a fifth. In the learned potential, eight copies of the cell with one molecule lowered it by 0.04 eV (3%) on average, and by up to 0.12 eV, in the 20 that converged. A harder search from another seed gave the same value, to 0.03 eV, in 24 of 28 cells, a lower one in two, a higher one in one, and no path in one. ", "film_alone": {"atoms_in_a_cell": {"N": 20, "O": 50, "Si": 40}, "density_g_per_cm3": 2.5, "median_gap_at_Γ_eV": {"r²SCAN+rVV10": 4.25, "rev-vdW-DF2": 3.69, "PBE0-D3(BJ)": 6.07, "r²SCAN": 4.33}}, "definitions": "A cell's path is the lowest that was found on which the gas can go on without end, in any one direction, through the periodic film. A window is a narrow place between two voids, and a top is a maximum of the energy along a path. The barrier to permeation is the highest top's energy minus the free gas's, and is negative where the whole path lies below that. The barrier to diffusion is that top's energy minus the cell's lowest site's, for a gas that has come to equilibrium among the sites. The gas has to stay whole, with no new covalent bond, though it may bind to a metal's ion, and H₂O, NH₃, HF and H₂ to any cation. Nothing here includes pinholes, cracks, grain boundaries, pores wider than a cell or transport after a reaction, any of which can carry far more in a real film. The potential searched the windows, dropping any hop in which the gas reacts, and it alone shows that a path joins up. DFT converged those of its tops that could be the highest, and their rivals, and then relaxed to both sides of the highest. A ring is a loop of the film's bonds at that top. The gas is followed in straight lines from the top to the minima on both sides, and may cross the smallest ring well before or after the top, which counts only if that ring is still whole. A larger ring is also named if one was found around the gas at the top. A top's lowest vibration is taken for the one along the path, and is left out. The gas's vibrations are harmonic, with the film held. One whose force constant is negative or under 0.05 eV/Å² is listed as soft, and is raised to that wherever it's used. The film's strain energy is that of its atoms as they stand, with the gas taken away, minus the relaxed film's. Two of the film's atoms count as bonded up to 0.33 Å beyond their covalent radii's sum, but not a metal to a metal, Si or Ge, nor two cations that only share an edge. A bond is listed as broken or made only if their distance also changes by more than 0.5 Å.", "cells_with_a_value": 5, "median_barrier_to_permeation_eV": {"r²SCAN+rVV10": 1.21, "rev-vdW-DF2": 1.31, "PBE0-D3(BJ)": 1.46, "r²SCAN": 1.5}, "methods_with_dispersion_agree_on_that": {"on_the_sign": true, "spread_eV": 0.25, "as_a_percent_of_r²SCAN+rVV10's": 21}, "median_barrier_to_diffusion_eV": {"r²SCAN+rVV10": 1.52, "rev-vdW-DF2": 1.56, "PBE0-D3(BJ)": 1.68, "r²SCAN": 1.58}, "r²SCAN+rVV10's_medians_with_the_gas's_zero-point_energy_eV": {"permeation": 1.27, "diffusion": 1.56}, "rough_permeability": {"about": "By transition-state theory at each cell's highest top alone: (kT/h) × (q_top/q_gas) × exp(−E/kT) × L²/(3V) ÷ RT. E is the barrier to permeation with no zero-point energy, L the path's repeat and V the cell's volume. q_top is the partition function of the gas's vibrations there, less the lowest, and q_gas the free ideal gas's in a unit volume, both from the bottoms of their wells. Every method takes r²SCAN+rVV10's vibrations. For a dilute gas, the flux through a film is this times the difference in pressure, divided by the thickness. It leaves out other paths and tops, tunnelling, the film's own motion and any change in the film on heating. It's therefore uncertain by a power of ten at best, and by many where the barrier is high, the film is cold or the cells differ.", "median_log10_of_mol_per_m_s_Pa": {"25 °C": {"r²SCAN+rVV10": -36.6, "rev-vdW-DF2": -38.4, "PBE0-D3(BJ)": -40.8, "r²SCAN": -41.5}, "200 °C": {"r²SCAN+rVV10": -28.7, "rev-vdW-DF2": -29.8, "PBE0-D3(BJ)": -31.3, "r²SCAN": -31.8}, "400 °C": {"r²SCAN+rVV10": -24.7, "rev-vdW-DF2": -25.4, "PBE0-D3(BJ)": -26.5, "r²SCAN": -26.8}, "900 °C": {"r²SCAN+rVV10": -20.4, "rev-vdW-DF2": -20.9, "PBE0-D3(BJ)": -21.5, "r²SCAN": -21.7}}, "r²SCAN+rVV10's_in_each_cell": {"25 °C": [-36.6, -44.8, -31.7, -51.0, -29.0], "200 °C": [-28.7, -34.1, -25.7, -37.9, -23.9], "400 °C": [-24.7, -28.6, -22.5, -31.3, -21.2], "900 °C": [-20.4, -22.9, -19.2, -24.4, -18.4]}}, "by_cell": {"cell 1": {"search": "The potential tried 71 windows and relaxed 16 hops among 16 sites, in 16,878 force calls. The path repeats after 19.6 Å. DFT was run at 1 of its 8 tops, and at 0 of rival paths.", "highest_top": {"energy_above_the_free_gas_eV": {"r²SCAN+rVV10": 1.21, "rev-vdW-DF2": 1.31, "PBE0-D3(BJ)": 1.46, "r²SCAN": 1.5}, "r²SCAN+rVV10": {"it_is": "a converged saddle", "zero-point_energy_above_the_free_gas's_eV": 0.06, "gas's_wavenumbers_per_cm": [190, 240, 290, 310, 1590], "gas's_bonds_Å": [1.228], "nearest_contacts_Å": "O···O 2.48, O···O 2.49, O···O 2.53, O···O 2.54, O···O 2.62, O···Si 2.75", "gas's_Bader_charge": -0.06, "gas's_share_of_its_free_spin": 0.97, "from_its_centre_to_the_untouched_film's_nearest_atom_Å": 2.01, "film's_largest_move_Å": "O 0.45", "film's_strain_energy_eV": 0.49, "film's_bonds_changed": "none", "gas's_atoms_from_its_centre_Å": "O 0.02 0.56 0.24; O -0.02 -0.56 -0.24", "film's_atoms_within_4_Å_of_that_centre": "O 1.00 0.77 -2.08; O 1.74 -0.61 1.61; O -0.94 -0.73 2.20; O -2.63 -0.52 0.00; Si -0.51 1.18 -2.43; Si 0.54 -1.41 2.32; O -1.25 2.10 -1.31; Si -2.32 -1.21 1.45; O 2.94 -0.57 -0.68; N -1.60 -0.17 -2.64; Si 2.58 0.67 -1.71; O 0.50 -2.86 1.62; Si -2.97 -0.28 -1.58; Si 3.21 -0.58 0.93; N -2.12 -2.90 1.18; N 3.12 2.11 -0.94; O 1.31 1.24 3.48"}}, "barrier_to_diffusion_eV": {"r²SCAN+rVV10": 1.52, "rev-vdW-DF2": 1.56, "PBE0-D3(BJ)": 1.68, "r²SCAN": 1.58}, "the_step_across_that_top_in_r²SCAN+rVV10": {"gas's_move_Å": 7.1, "film's_largest_move_Å": 0.1, "smallest_ring_found_that_the_gas_passes_through": "Si₆NO₅", "top_above_the_minima_on_its_two_sides,_at_the_relaxations'_settings_eV": [1.32, 1.5]}}, "cell 2": {"search": "The potential tried 73 windows and relaxed 35 hops among 15 sites, in 32,618 force calls. The path repeats after 10.8 Å. DFT was run at 1 of its 3 tops, and at 2 of rival paths.", "highest_top": {"energy_above_the_free_gas_eV": {"r²SCAN+rVV10": 1.66, "rev-vdW-DF2": 1.75, "PBE0-D3(BJ)": 1.89, "r²SCAN": 1.96}, "r²SCAN+rVV10": {"it_is": "a converged saddle", "zero-point_energy_above_the_free_gas's_eV": 0.06, "gas's_wavenumbers_per_cm": [180, 230, 310, 350, 1580], "gas's_bonds_Å": [1.226], "nearest_contacts_Å": "O···O 2.40, O···O 2.42, O···O 2.45, O···O 2.48, O···N 2.52, O···O 2.55", "gas's_Bader_charge": -0.1, "gas's_share_of_its_free_spin": 0.95, "from_its_centre_to_the_untouched_film's_nearest_atom_Å": 2.1, "film's_largest_move_Å": "O 0.41", "film's_strain_energy_eV": 0.62, "film's_bonds_changed": "none", "gas's_atoms_from_its_centre_Å": "O -0.10 -0.30 0.53; O 0.10 0.30 -0.53", "film's_atoms_within_4_Å_of_that_centre": "O -0.79 2.05 0.88; O 2.42 -0.01 0.02; N 0.20 -1.87 -1.81; O -2.56 -0.04 0.60; Si -2.17 1.52 0.20; O 1.52 -2.09 0.98; O -1.96 1.52 -1.41; Si 0.94 -2.68 -0.46; Si 2.40 -0.80 1.46; Si -2.03 0.45 -2.63; O -0.55 -0.66 3.39; N -0.51 0.42 -3.44; N 2.03 0.15 2.88; Si 0.39 -1.08 -3.40; N -2.56 -1.19 -2.23; Si 3.45 1.20 -0.33; Si -0.38 2.97 2.14; Si -1.36 -2.41 -2.46; Si 0.56 0.52 3.71; O -0.13 -3.82 -0.03; Si -3.40 -1.33 1.16; O -0.06 1.97 3.35"}}, "barrier_to_diffusion_eV": {"r²SCAN+rVV10": 1.88, "rev-vdW-DF2": 1.85, "PBE0-D3(BJ)": 1.97, "r²SCAN": 1.92}, "the_step_across_that_top_in_r²SCAN+rVV10": {"gas's_move_Å": 7.3, "film's_largest_move_Å": 0.1, "smallest_ring_found_that_the_gas_passes_through": "Si₇N₃O₄", "top_above_the_minima_on_its_two_sides,_at_the_relaxations'_settings_eV": [1.86, 1.47]}}, "cell 3": {"search": "The potential tried 71 windows and relaxed 11 hops among 16 sites, in 15,946 force calls. The path repeats after 15.9 Å. DFT was run at 1 of its 6 tops, and at 0 of rival paths. It found a dip beside the highest, and so searched on beyond that.", "highest_top": {"energy_above_the_free_gas_eV": {"r²SCAN+rVV10": 0.92, "rev-vdW-DF2": 1.09, "PBE0-D3(BJ)": 1.14, "r²SCAN": 1.21}, "r²SCAN+rVV10": {"it_is": "a converged saddle", "zero-point_energy_above_the_free_gas's_eV": 0.06, "gas's_wavenumbers_per_cm": [190, 200, 250, 290, 1600], "gas's_bonds_Å": [1.225], "nearest_contacts_Å": "O···O 2.47, O···O 2.50, O···O 2.60, O···Si 2.70, O···N 2.76, O···N 2.80", "gas's_Bader_charge": -0.09, "gas's_share_of_its_free_spin": 0.96, "from_its_centre_to_the_untouched_film's_nearest_atom_Å": 1.85, "film's_largest_move_Å": "O 0.62", "film's_strain_energy_eV": 0.41, "film's_bonds_changed": "none", "gas's_atoms_from_its_centre_Å": "O 0.23 -0.49 0.29; O -0.23 0.49 -0.29", "film's_atoms_within_4_Å_of_that_centre": "O 2.14 0.01 -1.21; N -2.30 -1.44 -0.25; O -1.25 -0.86 2.27; Si 1.62 -1.35 -1.86; N -0.03 -1.81 -2.16; O 2.00 1.94 0.60; N 0.38 1.18 2.65; O -2.68 1.36 -0.15; Si 0.87 2.45 1.65; Si 2.75 1.39 -0.71; Si -1.46 -2.44 -1.43; N -0.54 3.04 0.82; Si -2.24 -1.78 1.43; N 2.49 -0.84 1.91; Si -1.15 0.56 3.00; Si -3.19 -0.06 -0.77; Si -2.17 2.41 0.99; Si 1.59 0.09 3.15; O 2.37 -2.48 -0.98; O -2.23 1.60 2.38; N -3.00 -0.07 -2.48; O 2.46 2.47 -1.89"}}, "barrier_to_diffusion_eV": {"r²SCAN+rVV10": 1.25, "rev-vdW-DF2": 1.36, "PBE0-D3(BJ)": 1.37, "r²SCAN": 1.3}, "the_step_across_that_top_in_r²SCAN+rVV10": {"gas's_move_Å": 1.9, "film's_largest_move_Å": 0.4, "smallest_ring_found_that_the_gas_passes_through": "Si₆N₃O₃", "top_above_the_minima_on_its_two_sides,_at_the_relaxations'_settings_eV": [0.43, 0.03]}}, "cell 4": {"search": "The potential tried 72 windows and relaxed 26 hops among 15 sites, in 25,681 force calls. The path repeats after 11.4 Å. DFT was run at 1 of its 8 tops, and at 0 of rival paths.", "highest_top": {"energy_above_the_free_gas_eV": {"r²SCAN+rVV10": 2.03, "rev-vdW-DF2": 2.19, "PBE0-D3(BJ)": 2.23, "r²SCAN": 2.32}, "r²SCAN+rVV10": {"it_is": "a converged saddle", "zero-point_energy_above_the_free_gas's_eV": 0.06, "gas's_wavenumbers_per_cm": [130, 240, 350, 370, 1560], "gas's_bonds_Å": [1.231], "nearest_contacts_Å": "O···N 2.32, O···N 2.40, O···O 2.41, O···O 2.52, O···O 2.54, O···Si 2.68", "gas's_Bader_charge": -0.14, "gas's_share_of_its_free_spin": 0.93, "from_its_centre_to_the_untouched_film's_nearest_atom_Å": 2.02, "film's_largest_move_Å": "O 0.54", "film's_strain_energy_eV": 0.78, "film's_bonds_changed": "none", "gas's_atoms_from_its_centre_Å": "O 0.36 -0.25 -0.43; O -0.36 0.25 0.43", "film's_atoms_within_4_Å_of_that_centre": "N -2.04 -0.36 -1.07; O -0.60 -2.54 -0.03; N 2.63 0.05 0.29; O -0.21 1.43 -2.25; O 0.99 1.43 2.03; O 1.17 -1.28 2.08; Si 2.11 1.58 0.90; O 1.52 2.38 -0.34; Si -1.39 0.39 -2.46; Si -2.00 -2.00 -0.58; Si 0.73 0.06 2.87; Si 2.38 -1.51 1.03; Si 0.55 2.67 -1.59; N 2.03 -2.63 -0.21; O -0.82 -0.04 3.26; Si 0.59 -3.43 -0.61; O -3.08 0.26 1.74; O -0.82 -0.63 -3.58; O -2.94 -2.24 0.70; Si -3.52 0.48 -1.32; N -0.54 3.79 -1.03"}}, "barrier_to_diffusion_eV": {"r²SCAN+rVV10": 2.29, "rev-vdW-DF2": 2.32, "PBE0-D3(BJ)": 2.32, "r²SCAN": 2.3}, "the_step_across_that_top_in_r²SCAN+rVV10": {"gas's_move_Å": 6.9, "film's_largest_move_Å": 0.1, "smallest_ring_found_that_the_gas_passes_through": "Si₆N₃O₃", "larger_ring_found_around_the_gas_at_the_top": "Si₇N₂O₅", "top_above_the_minima_on_its_two_sides,_at_the_relaxations'_settings_eV": [1.83, 2.29]}}, "cell 5": {"search": "The potential tried 72 windows and relaxed 23 hops among 14 sites, in 21,194 force calls. The path repeats after 11.4 Å. DFT was run at 2 of its 7 tops, and at 1 of rival paths.", "highest_top": {"energy_above_the_free_gas_eV": {"r²SCAN+rVV10": 0.76, "rev-vdW-DF2": 0.88, "PBE0-D3(BJ)": 0.92, "r²SCAN": 1.03}, "r²SCAN+rVV10": {"it_is": "a converged saddle", "zero-point_energy_above_the_free_gas's_eV": 0.05, "gas's_wavenumbers_per_cm": [80, 170, 270, 290, 1620], "gas's_bonds_Å": [1.224], "nearest_contacts_Å": "O···O 2.42, O···N 2.57, O···O 2.57, O···O 2.59, O···O 3.00, O···N 3.07", "gas's_Bader_charge": -0.06, "gas's_share_of_its_free_spin": 0.98, "from_its_centre_to_the_untouched_film's_nearest_atom_Å": 1.96, "film's_largest_move_Å": "O 0.55", "film's_strain_energy_eV": 0.38, "film's_bonds_changed": "none", "gas's_atoms_from_its_centre_Å": "O -0.30 -0.51 0.15; O 0.30 0.51 -0.15", "film's_atoms_within_4_Å_of_that_centre": "O -1.24 0.10 -1.99; N 0.33 1.30 2.29; O 2.55 -0.70 -0.55; O 0.91 -1.32 2.26; Si -0.37 -0.89 -2.99; O 1.22 -0.93 -2.74; Si 1.42 0.10 2.85; Si -1.21 0.84 2.91; N -1.52 -0.87 2.94; Si 0.76 2.90 1.83; N 0.13 -3.51 -0.32; O 1.91 2.92 0.63; Si -1.36 1.35 -3.03; Si 3.54 -0.05 0.54; Si 2.70 -1.02 -2.14; Si -0.34 -2.15 2.89; N 2.95 0.35 2.14; O -2.30 2.86 -0.18; O -0.85 -2.42 -2.79; N -2.59 1.72 2.36; O -0.69 3.59 1.60"}}, "barrier_to_diffusion_eV": {"r²SCAN+rVV10": 0.99, "rev-vdW-DF2": 1.0, "PBE0-D3(BJ)": 1.0, "r²SCAN": 0.99}, "the_step_across_that_top_in_r²SCAN+rVV10": {"gas's_move_Å": 6.9, "film's_largest_move_Å": 0.1, "smallest_ring_found_that_the_gas_passes_through": "Si₈N₃O₅", "top_above_the_minima_on_its_two_sides,_at_the_relaxations'_settings_eV": [0.96, 0.98]}}}, "run_times": ["r²SCAN+rVV10 relaxation and vibrations of the free gas, in VASP (2 atoms): 442 s on 16 vCPUs (AMD EPYC).", "single points in r²SCAN+rVV10, then rev-vdW-DF2, then r²SCAN, then PBE0-D3(BJ), in VASP, 16 runs (2 to 112 atoms): 340 to 3,231 s each on 16 vCPUs (AMD EPYC, Intel Xeon).", "r²SCAN+rVV10 relaxation of the film alone, in VASP, 10 runs (110 atoms): 214 to 521 s each on 16 vCPUs (AMD EPYC, Intel Xeon).", "the search for sites and paths with the learned potential PET-MAD-S 1.6, 5 runs (112 atoms): 2,225 to 6,018 s each on 16 vCPUs (AMD EPYC, Intel Xeon).", "r²SCAN+rVV10 relaxation of the gas at a site, in VASP, 15 runs (112 atoms): 277 to 1,250 s each on 16 vCPUs (AMD EPYC, Intel Xeon).", "r²SCAN+rVV10 search for the saddle at a top, in VASP, 10 runs (112 atoms): 657 to 1,943 s each on 16 vCPUs (AMD EPYC, Intel Xeon).", "r²SCAN+rVV10 relaxations from both sides of the highest top, in VASP, 5 runs (112 atoms): 995 to 4,442 s each on 16 vCPUs (AMD EPYC, Intel Xeon).", "single points in r²SCAN+rVV10, in VASP, 10 runs (110 atoms): 231 to 431 s each on 16 vCPUs (AMD EPYC, Intel Xeon).", "r²SCAN+rVV10 vibrations of the gas in the held film, in VASP, 10 runs (112 atoms): 1,108 to 2,183 s each on 16 vCPUs (AMD EPYC, Intel Xeon)."]}